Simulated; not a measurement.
{"case": "Li as an interstitial at the interface of Si₀.₅Ge₀.₅ on Si(001)", "method": "The results below are calculated by density functional theory, and not measured. Each follows the name of its functional. The learned potential PET-MAD relaxed 157 starting structures. From its lowest, the roomiest holes, forms found in other regions and displacements of the best, r²SCAN in our DFT code (PAW, 500 eV, Gaussian smearing of 0.1 eV) relaxed 33 to 0.02 eV/Å on a shifted 3×3 k-mesh, and gave the listed sites' values on 7×7. The cell keeps the clean superlattice's size. HSE06, also in our DFT code, ran on the whole cell at r²SCAN's structures. Its value is its difference from r²SCAN on 3×3, added to r²SCAN's. Taking that on 2×2 instead moves the energies and shifts that are given by up to 0.01 eV. Band edges are the bulk crystal's in the same functional, placed in the cell by the potential at its atoms. For the lower density, only each region's lowest site, and any undistorted rival of a distorted one, were relaxed again by r²SCAN in a wider cell, with spin where they had it and values on 4×4. The meshes leave a change of under about 0.03 eV between the densities unresolved. A site has spin only where a moment is given. Nothing has spin–orbit coupling.", "check_against_measurements": "Eight partition energies, of B, P and As between Si or Ge and SiGe and of Be and Zn at junctions on GaAs and InP, were compared with values worked out from measured concentrations, after scaling to the measured alloy where that differed. r²SCAN had the preferred side right in all eight and missed them by 0.05 eV (root mean square), and HSE06 by 0.07 eV, against 0.12 eV for guessing no preference. Arsenic was tested only against Ge, and the values on Si are means over two ordered alloys, of which that with 25% Ge gave P no preference. No measurement tested the segregation energies to the interface itself, the shifts, the offsets, any interstitial, any other dopant or host, or any other sort of junction.", "numerical_checks": "In 13 cases at such junctions, r²SCAN single points in VASP came within 0.02 eV of our DFT code's for one segregation energy each and any shift, and a finer k-mesh moved those by up to 0.02 eV. A longer search found no lower site for that energy. In eight more, with Li, Na, Cu, Br, Tl, Pb, Sc and Cd, r²SCAN in VASP came within 0.03 eV.", "limits": "This is one ordered interface at 0 K, with one dopant atom in each cell. It has no steps, dislocations, vacancies, clusters or second phases, which can dominate a real sample, and nothing tests whether so much of the dopant would dissolve.", "interface": "Calculated figures here are r²SCAN's, unless another method is named. The cell is a coherent (001) superlattice of 27 Å of Si and 28 Å of Si₀.₅Ge₀.₅, in the diamond structure, at r²SCAN's lattice constant of Si (a = 5.444 Å). The Si₀.₅Ge₀.₅ is compressed by 1.9% in the plane. The Si₀.₅Ge₀.₅ is an ordered stand-in for the random alloy, in which every atom has two Ge and two Si neighbours. The atoms and the period were relaxed in r²SCAN from the ideal lattice's sites. No intermixed or stepped interface was tried, and there are no dislocations.", "definitions": "The segregation energy is that of the cell with Li on the lowest site found at the interface, less that with it on the lowest found in one side's interior, both as an interstitial. It is negative where the dopant prefers the interface, which reaches from about 2.7 Å under the boundary to 2.8 Å over it. The boundary is the height at which Si, below, meets Si₀.₅Ge₀.₅. The energies in sites count from that lowest site at the interface. Every cell is neutral and has one dopant, so in an interior too the dopants form a sheet. Its carriers can pass to the other side, 1 to 2 nm away, so that reference isn't a bulk crystal's at a set Fermi level. The shift is the rise that the dopant gives to the bands of Si₀.₅Ge₀.₅ against those of Si, from the electrostatic potential at each side's deep atoms, followed along its slope to the boundary. Only one of the cell's two interfaces is doped. An offset is the edge of Si₀.₅Ge₀.₅ less that of Si. Li was also tried in place of Ge or Si, with DFT only where the potential put that near the lowest. Sites that replace different atoms are compared at the chemical potentials that the crystals Si and SiGe set.", "warnings": ["The alloy is one ordered arrangement. In r²SCAN two such alloys on Si departed from a steady trend with Ge by about 0.1 eV in the conduction offset and 0.06 eV in donors' energies, so smaller values needn't have a random alloy's sign."], "dopant_density_in_1e14_per_cm2": 1.69, "segregation_energy_eV": {"from the interior of Si": {"r2SCAN": -0.05, "HSE06": -0.06}, "from the interior of Si₀.₅Ge₀.₅": {"r2SCAN": -0.01, "HSE06": 0.0}}, "band_offset_shift_eV": {"r2SCAN": null, "HSE06": null}, "lowest_site_at_the_interface": {"relaxed_in": "r2SCAN", "place": "the interface", "sort": "as an interstitial", "height_over_the_boundary_A": 2.1, "neighbours": "5 Ge at 2.46 to 2.81 Å and 4 Si at 2.48 to 2.75 Å"}, "partition_energy_eV": {"inside Si₀.₅Ge₀.₅ less inside Si": {"r2SCAN": -0.05, "HSE06": -0.06}}, "band_offsets_eV": {"r2SCAN": {"clean": {"valence": 0.33, "conduction": 0.1}}, "HSE06": {"clean": {"valence": 0.38, "conduction": 0.08}}}, "at_a_lower_density_in_r2SCAN": {"dopant_density_in_1e14_per_cm2": 0.84, "segregation_energy_eV": {"from the interior of Si": -0.06, "from the interior of Si₀.₅Ge₀.₅": -0.01}, "band_offset_shift_eV": null, "neighbours_at_the_interface": "5 Ge at 2.47 to 2.80 Å and 5 Si at 2.48 to 2.84 Å"}, "sites": [{"relaxed_in": "r2SCAN", "place": "the interior of Si", "sort": "as an interstitial", "height_over_the_boundary_A": -14.3, "neighbours": "10 Si at 2.44 to 2.76 Å", "counts_as_the_interface": false, "energy_eV": {"r2SCAN": 0.05}}, {"relaxed_in": "r2SCAN", "place": "the interior of Si", "sort": "as an interstitial", "height_over_the_boundary_A": -12.9, "neighbours": "10 Si at 2.44 to 2.76 Å", "counts_as_the_interface": false, "energy_eV": {"r2SCAN": 0.05, "HSE06": 0.06}}, {"relaxed_in": "r2SCAN", "place": "the interface", "sort": "as an interstitial", "height_over_the_boundary_A": -0.6, "neighbours": "2 Ge at 2.44 to 2.78 Å and 8 Si at 2.45 to 2.80 Å", "counts_as_the_interface": true, "energy_eV": {"r2SCAN": 0.04}, "band_offset_shift_eV": {"r2SCAN": null}}, {"relaxed_in": "r2SCAN", "place": "the interface", "sort": "as an interstitial", "height_over_the_boundary_A": 0.7, "neighbours": "4 Ge at 2.45 to 2.80 Å and 6 Si at 2.46 to 2.82 Å", "counts_as_the_interface": true, "energy_eV": {"r2SCAN": 0.02, "HSE06": 0.02}, "band_offset_shift_eV": {"r2SCAN": null, "HSE06": null}}, {"relaxed_in": "r2SCAN", "place": "the interface", "sort": "as an interstitial", "height_over_the_boundary_A": 2.1, "neighbours": "4 Ge at 2.45 to 2.76 Å and 5 Si at 2.46 to 2.80 Å", "counts_as_the_interface": true, "energy_eV": {"r2SCAN": 0.06}, "band_offset_shift_eV": {"r2SCAN": null}}, {"relaxed_in": "r2SCAN", "place": "the interface", "sort": "as an interstitial", "height_over_the_boundary_A": 2.1, "neighbours": "5 Ge at 2.46 to 2.81 Å and 4 Si at 2.48 to 2.75 Å", "counts_as_the_interface": true, "energy_eV": {"r2SCAN": 0.0, "HSE06": 0.0}, "band_offset_shift_eV": {"r2SCAN": null, "HSE06": null}}, {"relaxed_in": "r2SCAN", "place": "the interior of Si₀.₅Ge₀.₅", "sort": "as an interstitial", "height_over_the_boundary_A": 13.3, "neighbours": "6 Ge at 2.47 to 2.84 Å and 4 Si at 2.48 to 2.75 Å", "counts_as_the_interface": false, "energy_eV": {"r2SCAN": 0.01, "HSE06": 0.0}}, {"relaxed_in": "r2SCAN", "place": "the interior of Si₀.₅Ge₀.₅", "sort": "as an interstitial", "height_over_the_boundary_A": 13.3, "neighbours": "4 Ge at 2.45 to 2.75 Å and 4 Si at 2.46 to 2.75 Å", "counts_as_the_interface": false, "energy_eV": {"r2SCAN": 0.11}}], "change_in_an_electrons_potential_energy": {"about": "In r²SCAN, with the dopant on that lowest site: the median over the other atoms in slices of 4 Å, against the deep atoms of Si.", "height_over_the_boundary_A": [-26, -22, -18, -14, -10, -6, -2, 2, 6, 11, 14, 18, 22, 26], "eV": [0.0, 0.01, 0.02, 0.01, -0.01, -0.08, -0.26, -0.48, -0.32, -0.17, -0.11, -0.07, -0.04, -0.02]}, "why_null": ["For r²SCAN's shift, HSE06's shift, the lower density's shift and a shift in sites: the doped cell has a partly filled band or bent bands, so that the shift depends on where it's read."], "structures": {"about": "Cartesian positions in Å, both relaxed in r²SCAN. The doped one has the lowest site at the interface, and began from PET-MAD's relaxed structure. Atoms count from 1.", "cell": [[7.6995, 0.0, 0.0], [0.0, 7.6995, 0.0], [0.0, 0.0, 55.3415]], "boundary_z": 27.25, "clean": ["Si 0.008 -0.029 0.707", "Si 3.858 3.821 0.707", "Si 3.843 0.025 0.694", "Si -0.007 3.874 0.694", "Si 1.928 0.006 2.065", "Si 5.778 3.856 2.066", "Si 5.772 -0.008 2.053", "Si 1.922 3.841 2.052", "Si 1.918 1.927 3.427", "Si 5.767 5.777 3.427", "Si 1.932 5.771 3.414", "Si 5.782 1.921 3.414", "Si 3.852 1.925 4.776", "Si 0.003 5.775 4.775", "Si 3.846 5.772 4.788", "Si -0.003 1.922 4.788", "Si 0.001 -0.004 6.144", "Si 3.850 3.846 6.144", "Si 3.849 0.001 6.142", "Si -0.001 3.851 6.142", "Si 1.925 0.000 7.505", "Si 5.775 3.850 7.505", "Si 5.774 -0.003 7.503", "Si 1.924 3.847 7.503", "Si 1.923 1.924 8.866", "Si 5.773 5.774 8.866", "Si 1.926 5.773 8.864", "Si 5.775 1.923 8.864", "Si 3.850 1.924 10.226", "Si 0.000 5.773 10.226", "Si 3.849 5.773 10.227", "Si -0.001 1.924 10.227", "Si -0.001 -0.002 11.588", "Si 3.850 3.848 11.588", "Si 3.849 -0.001 11.588", "Si 0.000 3.849 11.588", "Si 1.924 -0.001 12.949", "Si 5.774 3.849 12.949", "Si 5.774 -0.001 12.949", "Si 1.925 3.848 12.949", "Si 1.925 1.923 14.311", "Si 5.774 5.773 14.311", "Si 1.924 5.774 14.310", "Si 5.774 1.924 14.310", "Si 3.849 1.923 15.672", "Si 0.000 5.773 15.672", "Si 3.849 5.774 15.672", "Si 0.000 1.924 15.672", "Si -0.001 -0.001 17.032", "Si 3.849 3.849 17.032", "Si 3.850 -0.002 17.034", "Si 0.000 3.848 17.034", "Si 1.923 -0.001 18.394", "Si 5.773 3.849 18.393", "Si 5.775 0.000 18.395", "Si 1.925 3.849 18.395", "Si 1.925 1.923 19.755", "Si 5.775 5.773 19.755", "Si 1.924 5.775 19.757", "Si 5.774 1.925 19.757", "Si 3.849 1.922 21.118", "Si -0.001 5.772 21.118", "Si 3.851 5.778 21.116", "Si 0.001 1.928 21.116", "Si -0.003 0.002 22.472", "Si 3.847 3.852 22.472", "Si 3.852 -0.001 22.485", "Si 0.003 3.849 22.485", "Si 1.917 -0.001 23.833", "Si 5.768 3.848 23.833", "Si 5.782 0.004 23.846", "Si 1.932 3.854 23.846", "Si 1.929 1.919 25.195", "Si 5.779 5.769 25.195", "Si 1.922 5.784 25.208", "Si 5.772 1.934 25.208", "Si 3.844 1.901 26.567", "Si -0.007 5.751 26.567", "Si 3.858 5.804 26.553", "Si 0.008 1.955 26.553", "Ge -0.032 0.011 27.934", "Ge 3.818 3.860 27.934", "Si 3.875 -0.005 27.949", "Si 0.025 3.845 27.950", "Ge 1.940 -0.030 29.343", "Ge 5.789 3.819 29.343", "Si 5.756 0.026 29.358", "Si 1.906 3.877 29.358", "Ge 1.954 1.942 30.748", "Ge 5.804 5.792 30.748", "Si 1.897 5.758 30.763", "Si 5.746 1.907 30.763", "Si 3.866 1.905 32.169", "Si 0.016 5.754 32.169", "Ge 3.832 5.799 32.154", "Ge -0.018 1.949 32.154", "Ge -0.024 -0.017 33.567", "Ge 3.826 3.833 33.566", "Si 3.870 0.018 33.569", "Si 0.020 3.867 33.569", "Ge 1.945 -0.023 34.973", "Ge 5.794 3.827 34.972", "Si 5.754 0.022 34.976", "Si 1.905 3.871 34.975", "Ge 1.948 1.946 36.379", "Ge 5.797 5.796 36.379", "Si 1.903 5.756 36.381", "Si 5.753 1.907 36.381", "Si 3.869 1.906 37.788", "Si 0.018 5.756 37.787", "Ge 3.828 5.797 37.785", "Ge -0.021 1.948 37.785", "Ge -0.023 -0.020 39.192", "Ge 3.827 3.830 39.192", "Si 3.869 0.020 39.192", "Si 0.019 3.870 39.192", "Ge 1.945 -0.021 40.598", "Ge 5.796 3.829 40.598", "Si 5.754 0.021 40.598", "Si 1.904 3.871 40.598", "Ge 1.945 1.948 42.004", "Ge 5.796 5.797 42.004", "Si 1.904 5.756 42.004", "Si 5.754 1.906 42.004", "Si 3.869 1.907 43.410", "Si 0.019 5.756 43.410", "Ge 3.827 5.797 43.410", "Ge -0.023 1.947 43.411", "Ge -0.022 -0.021 44.818", "Ge 3.828 3.829 44.817", "Si 3.868 0.021 44.815", "Si 0.018 3.871 44.815", "Ge 1.948 -0.020 46.224", "Ge 5.796 3.830 46.224", "Si 5.752 0.021 46.221", "Si 1.903 3.870 46.221", "Ge 1.945 1.949 47.629", "Ge 5.793 5.799 47.630", "Si 1.904 5.755 47.627", "Si 5.754 1.905 47.627", "Si 3.870 1.909 49.033", "Si 0.019 5.759 49.032", "Ge 3.825 5.792 49.036", "Ge -0.024 1.943 49.036", "Ge -0.018 -0.023 50.448", "Ge 3.832 3.826 50.448", "Si 3.865 0.022 50.433", "Si 0.016 3.872 50.433", "Ge 1.954 -0.016 51.854", "Ge 5.804 3.833 51.854", "Si 5.746 0.018 51.839", "Si 1.897 3.869 51.839", "Ge 1.939 1.957 53.259", "Ge 5.790 5.806 53.259", "Si 1.906 5.749 53.245", "Si 5.756 1.899 53.244", "Si 3.875 1.930 54.652", "Si 0.025 5.780 54.653", "Ge 3.818 5.765 54.668", "Ge -0.032 1.915 54.668"], "doped": ["Si 0.010 -0.024 0.708", "Si 3.860 3.826 0.708", "Si 3.845 0.030 0.694", "Si -0.005 3.879 0.694", "Si 1.930 0.012 2.064", "Si 5.780 3.861 2.064", "Si 5.774 -0.003 2.050", "Si 1.924 3.846 2.050", "Si 1.919 1.932 3.423", "Si 5.769 5.782 3.423", "Si 1.934 5.776 3.410", "Si 5.783 1.926 3.410", "Si 3.854 1.931 4.769", "Si 0.005 5.781 4.769", "Si 3.848 5.778 4.782", "Si -0.002 1.929 4.782", "Si 0.002 0.002 6.135", "Si 3.852 3.852 6.135", "Si 3.850 0.008 6.133", "Si 0.000 3.858 6.133", "Si 1.927 0.007 7.494", "Si 5.776 3.856 7.494", "Si 5.775 0.004 7.492", "Si 1.926 3.854 7.492", "Si 1.925 1.931 8.853", "Si 5.774 5.781 8.853", "Si 1.927 5.780 8.851", "Si 5.777 1.930 8.851", "Si 3.851 1.931 10.210", "Si 0.001 5.781 10.210", "Si 3.850 5.781 10.212", "Si 0.000 1.931 10.212", "Si 0.001 0.006 11.570", "Si 3.850 3.856 11.570", "Si 3.850 0.007 11.570", "Si 0.000 3.857 11.570", "Si 1.925 0.006 12.929", "Si 5.775 3.857 12.928", "Si 5.775 0.006 12.928", "Si 1.925 3.856 12.928", "Si 1.925 1.931 14.287", "Si 5.774 5.781 14.288", "Si 1.925 5.781 14.288", "Si 5.775 1.932 14.287", "Si 3.850 1.931 15.645", "Si 0.000 5.781 15.647", "Si 3.850 5.782 15.647", "Si 0.000 1.932 15.646", "Si -0.001 0.008 17.005", "Si 3.849 3.856 17.004", "Si 3.850 0.008 17.006", "Si 0.000 3.857 17.006", "Si 1.924 0.009 18.363", "Si 5.773 3.857 18.363", "Si 5.775 0.010 18.365", "Si 1.926 3.857 18.365", "Si 1.924 1.932 19.724", "Si 5.773 5.782 19.720", "Si 1.926 5.784 19.722", "Si 5.774 1.934 19.726", "Si 3.848 1.932 21.085", "Si -0.002 5.781 21.077", "Si 3.851 5.787 21.081", "Si 0.001 1.937 21.085", "Si -0.004 0.005 22.432", "Si 3.846 3.861 22.435", "Si 3.852 0.008 22.448", "Si 0.002 3.863 22.446", "Si 1.916 0.000 23.793", "Si 5.768 3.864 23.794", "Si 5.781 0.007 23.806", "Si 1.930 3.870 23.807", "Si 1.905 1.928 25.141", "Si 5.780 5.779 25.166", "Si 1.917 5.792 25.178", "Si 5.795 1.943 25.155", "Si 3.844 1.900 26.466", "Si -0.007 5.756 26.534", "Si 3.855 5.815 26.520", "Si 0.007 1.965 26.528", "Ge -0.036 0.013 27.900", "Ge 3.812 3.806 27.874", "Si 3.877 0.056 27.898", "Si 0.026 3.858 27.918", "Ge 1.920 -0.002 29.338", "Ge 5.811 3.809 29.338", "Si 5.771 0.054 29.351", "Si 1.883 3.869 29.354", "Ge 1.958 1.954 30.769", "Ge 5.872 5.806 30.796", "Si 1.842 5.764 30.799", "Si 5.743 1.914 30.779", "Si 3.869 1.910 32.184", "Si 0.026 5.761 32.258", "Ge 3.830 5.805 32.179", "Ge -0.020 1.957 32.165", "Ge -0.022 0.014 33.611", "Ge 3.826 3.831 33.587", "Si 3.871 0.031 33.588", "Si 0.021 3.851 33.612", "Ge 1.955 -0.015 35.004", "Ge 5.790 3.833 35.004", "Si 5.747 0.029 35.004", "Si 1.910 3.874 35.005", "Ge 1.954 1.953 36.411", "Ge 5.797 5.804 36.406", "Si 1.905 5.760 36.406", "Si 5.749 1.911 36.410", "Si 3.871 1.911 37.820", "Si 0.021 5.761 37.810", "Ge 3.828 5.802 37.811", "Ge -0.022 1.952 37.807", "Ge -0.021 -0.016 39.215", "Ge 3.829 3.836 39.219", "Si 3.870 0.024 39.218", "Si 0.021 3.875 39.213", "Ge 1.947 -0.017 40.621", "Ge 5.799 3.834 40.621", "Si 5.756 0.024 40.620", "Si 1.904 3.875 40.620", "Ge 1.947 1.952 42.024", "Ge 5.798 5.802 42.025", "Si 1.905 5.759 42.024", "Si 5.756 1.909 42.023", "Si 3.871 1.910 43.427", "Si 0.022 5.760 43.429", "Ge 3.828 5.800 43.428", "Ge -0.021 1.950 43.429", "Ge -0.019 -0.017 44.835", "Ge 3.830 3.832 44.834", "Si 3.870 0.025 44.830", "Si 0.020 3.874 44.832", "Ge 1.950 -0.016 46.238", "Ge 5.799 3.833 46.238", "Si 5.754 0.024 46.235", "Si 1.905 3.873 46.235", "Ge 1.947 1.953 47.642", "Ge 5.796 5.802 47.642", "Si 1.907 5.758 47.639", "Si 5.756 1.908 47.639", "Si 3.872 1.913 49.043", "Si 0.022 5.762 49.043", "Ge 3.827 5.796 49.047", "Ge -0.022 1.946 49.046", "Ge -0.016 -0.020 50.457", "Ge 3.834 3.830 50.457", "Si 3.868 0.025 50.441", "Si 0.018 3.875 50.441", "Ge 1.956 -0.012 51.861", "Ge 5.806 3.838 51.861", "Si 5.748 0.022 51.845", "Si 1.898 3.872 51.845", "Ge 1.942 1.960 53.264", "Ge 5.792 5.810 53.264", "Si 1.908 5.752 53.249", "Si 5.758 1.903 53.249", "Si 3.877 1.935 54.655", "Si 0.028 5.785 54.655", "Ge 3.820 5.769 54.670", "Ge -0.030 1.920 54.670", "Li 3.867 5.765 29.369"]}, "run_times": ["r²SCAN relaxation in our DFT code, 38 runs (160 to 321 atoms): 76 to 403 s each on 16 vCPUs (AMD EPYC, Intel Xeon).", "search of the dopant's sites with the learned potential PET-MAD (160 atoms): 444 s on 16 vCPUs (AMD EPYC).", "r²SCAN single point in our DFT code, 26 runs (160 to 161 atoms): 30 to 332 s each on 16 vCPUs (AMD EPYC).", "HSE06 single point in our DFT code, 5 runs (160 to 161 atoms): 136 to 210 s each on 32 vCPUs (AMD EPYC).", "HSE06 single point in our DFT code, 5 runs (160 to 161 atoms): 104 to 166 s each on 16 vCPUs (AMD EPYC).", "r²SCAN single point in our DFT code, 4 runs (320 to 321 atoms): 284 to 375 s each on 32 vCPUs (AMD EPYC).", "r²SCAN band edges of a bulk crystal in our DFT code, 4 runs (2 to 8 atoms): 4 to 14 s each on 16 vCPUs (AMD EPYC).", "HSE06 band edges of a bulk crystal in our DFT code, 2 runs (2 to 8 atoms): 6 to 22 s each on 16 vCPUs (AMD EPYC)."]}